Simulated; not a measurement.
{"material": "monolayer BiOCl on Mo(111)", "family": "contacts to monolayer semiconductors", "design": {"channel": "BiOCl", "contact": "Mo", "face": "(111)"}, "system": "monolayer BiOCl on Mo(111)", "channel": "BiOCl", "contact": "Mo", "contact_structure": "bcc", "contact_face": "(111)", "method": "One unstrained sheet on a slab of the contact, relaxed in r²SCAN+rVV10 by our DFT code, with 0.1 eV of Gaussian smearing, from a structure that the learned potential PET-MAD had chosen and relaxed. The Fermi level and the electrostatic potential are from r²SCAN+rVV10 single points in our DFT code. The work of separation is from r²SCAN+rVV10 single points on the whole and its two parts, in our DFT code. The free sheet's HSE06 band edges, from our DFT code, with spin–orbit shifts from HSE06 runs with and without the coupling in our DFT code, are placed by the electrostatic potential at the sheet's innermost atoms. The values are the cells' weighted mean. The check against measurements used spin–orbit shifts from r²SCAN+rVV10 in VASP, and wasn't repeated with the shifts that are used here.", "check_against_measurements": {"summary": "Against published spectra of 18 monolayers on clean conductors (such as those of Bruix et al.), hole barriers were 0.20 eV off (root mean square, and 0.64 at worst), and the change from one channel to another 0.13 eV off, while three monolayer transistors' electron barriers (Xing et al. and Liu et al.) were 0.16 to 0.63 eV under the calculated ones. The change from one contact to another is much less sure: in those spectra it was 0.23 eV off, no better than predicting no change (0.20), and in devices, mostly of thicker flakes that were calculated as one sheet, it was 0.34 eV off against 0.42, a gain that rests on one laboratory's series, with only 5 of 14 large calculated changes measured at half their size or more. One more measured contact gave no result, as its relaxation didn't settle. A later comparison, with one spectrum each of MoSSe, WSSe, PtTe₂, phosphorene, arsenene and PbI₂ (such as that of Sakano et al.), was worse: their hole barriers were 0.38 eV off (0.73 for phosphorene), and a change of channel 0.41 eV, against 0.73 for predicting none. Beyond those, only the dichalcogenides of Mo and W, PtSe₂, InSe and GaSe were compared. The other properties, the metallic compounds and most of the other contacts weren't.", "properties": {"electron barrier": {"bar": "missed, with an error of 0.23 eV in a change of contact in spectra, against 0.20 for predicting no change, though it met the bar in devices and, over all the spectra, for a change of channel", "least_change_taken_as_resolved": "0.45 eV"}, "hole barrier": {"bar": "missed, with an error of 0.23 eV in a change of contact in spectra, against 0.20 for predicting no change, though it met the bar in devices and, over all the spectra, for a change of channel", "least_change_taken_as_resolved": "0.45 eV"}}, "failed": {"a barrier's change between two contacts, against spectra": "an error in a change of 0.23 eV, against a bar of 0.40 and 0.20 for predicting no change, though it beat that against devices"}}, "limits": "This is an ideal, clean and static contact to an undoped sheet, unlike a metal that is evaporated straight onto one. The free sheet's edges are moved rigidly, which leaves out the contact's screening of the gap and the mixing of their states. Barriers read from transistors can be far lower. Only pure Fe, Co and Ni have spin, and no charge density wave is looked for, though a contact's free top layer can relax into one. The sheet can shift one thin slab's work function by up to about 0.3 eV.", "caution": "Some of these results are doubtful; see the notes after them.", "definitions": "The electron barrier is the sheet's conduction edge less the Fermi level, and the hole barrier the Fermi level less its valence edge. The spacing is between the two facing planes of atoms. The work of separation parts the two without letting either relax.", "free_sheet": {"structure": "matlockite type", "lattice_A": [3.851, 3.851], "ionisation_energy_eV": 8.152, "electron_affinity_eV": 4.731}, "values": {"electron_barrier_eV": -0.7, "hole_barrier_eV": 4.122, "work_function_of_slab_underside_eV": 4.078, "vacuum_level_change_on_adding_sheet_eV": 0.018, "rigid_work_of_separation_J_per_m2": 0.803, "spacing_between_outer_planes_A": 2.333}, "cells": [{"contact_thickness": "9 planes", "contact_strains": [0.0003, -0.0099], "area_A2": 118.67, "weight": 0.5, "values": {"electron_barrier_eV": -0.695, "hole_barrier_eV": 4.117, "work_function_of_slab_underside_eV": 4.061, "vacuum_level_change_on_adding_sheet_eV": 0.039, "rigid_work_of_separation_J_per_m2": 0.827, "spacing_between_outer_planes_A": 2.316}, "largest_force_eV_per_A": 0.023, "structure_from_learned_potential": {"cell_A": [[-7.703, 0.0, 0.0], [-3.851, -15.406, 0.0], [0.0, 0.0, 28.607]], "symbols": ["Bi", "Cl", "Bi", "O", "O", "Cl", "Bi", "Cl", "Bi", "O", "O", "Cl", "Bi", "Cl", "Bi", "O", "O", "Cl", "Bi", "Cl", "Bi", "O", "O", "Cl", "Bi", "Cl", "Bi", "O", "O", "Cl", "Bi", "Cl", "Bi", "O", "O", "Cl", "Bi", "Cl", "Bi", "O", "O", "Cl", "Bi", "Cl", "Bi", "O", "O", "Cl", "Mo", "Mo", "Mo", "Mo", "Mo", "Mo", "Mo", "Mo", "Mo", "Mo", "Mo", "Mo", "Mo", "Mo", "Mo", "Mo", "Mo", "Mo", "Mo", "Mo", "Mo", "Mo", "Mo", "Mo", "Mo", "Mo", "Mo", "Mo", "Mo", "Mo", "Mo", "Mo", "Mo", "Mo", "Mo", "Mo", "Mo", "Mo", "Mo", "Mo", "Mo", "Mo", "Mo", "Mo", "Mo", "Mo", "Mo", "Mo", "Mo", "Mo", "Mo", "Mo", "Mo", "Mo", "Mo", "Mo", "Mo", "Mo", "Mo", "Mo", "Mo", "Mo", "Mo"], "positions_A": [[-15.409, -21.476, 20.17], [-13.484, -19.562, 21.6], [-13.469, -19.517, 17.724], [-15.41, -19.529, 18.931], [-13.468, -21.457, 18.898], [-15.397, -21.392, 16.282], [-15.42, -17.608, 20.227], [-13.482, -15.635, 21.593], [-13.472, -15.709, 17.711], [-15.412, -15.697, 18.919], [-13.469, -17.611, 18.973], [-15.404, -17.62, 16.328], [-15.411, -13.745, 20.154], [-13.472, -11.794, 21.527], [-13.47, -11.86, 17.589], [-15.402, -11.842, 18.828], [-13.471, -13.766, 18.88], [-15.395, -13.83, 16.279], [-11.546, -21.481, 20.182], [-9.619, -19.557, 21.607], [-9.64, -19.523, 17.681], [-11.548, -19.517, 18.943], [-9.633, -21.45, 18.883], [-11.558, -21.263, 16.119], [-11.544, -17.606, 20.247], [-9.624, -15.655, 21.598], [-9.641, -15.699, 17.669], [-11.55, -15.708, 18.93], [-9.643, -17.612, 18.948], [-11.818, -17.62, 15.668], [-11.549, -13.739, 20.166], [-9.627, -11.819, 21.525], [-9.629, -11.845, 17.581], [-11.549, -11.854, 18.83], [-9.635, -13.774, 18.864], [-11.564, -13.964, 16.113], [-11.55, -9.904, 20.094], [-9.624, -8.028, 21.537], [-9.616, -7.949, 17.598], [-11.547, -7.971, 18.837], [-9.622, -9.907, 18.803], [-11.542, -9.953, 16.185], [-7.699, -9.915, 20.096], [-5.77, -8.014, 21.53], [-5.777, -7.964, 17.592], [-7.697, -7.959, 18.843], [-5.773, -9.91, 18.806], [-7.688, -9.848, 16.187], [-7.655, -4.416, 13.918], [-3.912, -2.2, 13.862], [0.046, 0.013, 13.917], [-7.694, -8.834, 13.871], [-3.86, -6.586, 13.865], [-7.71, -13.223, 13.865], [-3.843, -10.974, 13.87], [-1.297, -2.202, 13.148], [-5.155, -0.011, 13.107], [-5.14, -13.188, 13.124], [-8.992, -6.622, 13.126], [-5.155, -4.392, 13.108], [-9.0, -11.036, 13.111], [-5.148, -8.773, 13.11], [-6.419, -15.406, 12.32], [-10.271, -13.205, 12.32], [-6.419, -11.004, 12.32], [-2.568, -4.402, 12.32], [-6.419, -2.201, 12.32], [-2.568, -8.803, 12.32], [-6.419, -6.602, 12.32], [-7.703, -13.205, 11.316], [-3.852, -11.004, 11.316], [-7.703, -8.803, 11.316], [-3.852, -2.201, 11.316], [0.0, 0.0, 11.316], [-3.852, -6.602, 11.316], [-7.703, -4.402, 11.316], [-8.987, -11.004, 10.42], [-5.135, -8.803, 10.42], [-8.987, -6.602, 10.42], [-5.135, 0.0, 10.42], [-5.135, -13.205, 10.42], [-5.135, -4.402, 10.42], [-1.284, -2.201, 10.42], [-2.568, -8.803, 9.488], [-6.419, -6.602, 9.488], [-2.568, -4.402, 9.488], [-10.271, -13.205, 9.488], [-6.419, -11.004, 9.488], [-6.419, -2.201, 9.488], [-6.419, -15.406, 9.488], [-3.852, -6.602, 8.487], [-7.703, -4.402, 8.487], [-3.852, -2.201, 8.487], [-3.852, -11.004, 8.487], [-7.703, -8.803, 8.487], [0.0, 0.0, 8.487], [-7.703, -13.205, 8.487], [-5.135, -4.402, 7.719], [-1.284, -2.201, 7.719], [-5.135, 0.0, 7.719], [-5.135, -8.803, 7.719], [-8.987, -6.602, 7.719], [-5.135, -13.205, 7.719], [-8.987, -11.004, 7.719], [-6.419, -2.201, 7.0], [-2.568, 0.0, 7.0], [-10.271, -13.205, 7.0], [-6.419, -6.602, 7.0], [-2.568, -4.402, 7.0], [-6.419, -11.004, 7.0], [-2.568, -8.803, 7.0]]}, "structure_after_dft": {"cell_A": [[-7.703, 0.0, 0.0], [-3.851, -15.406, 0.0], [0.0, 0.0, 28.607]], "symbols": ["Bi", "Cl", "Bi", "O", "O", "Cl", "Bi", "Cl", "Bi", "O", "O", "Cl", "Bi", "Cl", "Bi", "O", "O", "Cl", "Bi", "Cl", "Bi", "O", "O", "Cl", "Bi", "Cl", "Bi", "O", "O", "Cl", "Bi", "Cl", "Bi", "O", "O", "Cl", "Bi", "Cl", "Bi", "O", "O", "Cl", "Bi", "Cl", "Bi", "O", "O", "Cl", "Mo", "Mo", "Mo", "Mo", "Mo", "Mo", "Mo", "Mo", "Mo", "Mo", "Mo", "Mo", "Mo", "Mo", "Mo", "Mo", "Mo", "Mo", "Mo", "Mo", "Mo", "Mo", "Mo", "Mo", "Mo", "Mo", "Mo", "Mo", "Mo", "Mo", "Mo", "Mo", "Mo", "Mo", "Mo", "Mo", "Mo", "Mo", "Mo", "Mo", "Mo", "Mo", "Mo", "Mo", "Mo", "Mo", "Mo", "Mo", "Mo", "Mo", "Mo", "Mo", "Mo", "Mo", "Mo", "Mo", "Mo", "Mo", "Mo", "Mo", "Mo", "Mo", "Mo"], "positions_A": [[-15.41, -21.458, 20.157], [-13.482, -19.562, 21.559], [-13.465, -19.521, 17.695], [-15.408, -19.529, 18.917], [-13.471, -21.456, 18.886], [-15.394, -21.406, 16.286], [-15.415, -17.612, 20.199], [-13.483, -15.659, 21.558], [-13.465, -15.702, 17.695], [-15.407, -15.694, 18.916], [-13.469, -17.611, 18.942], [-15.374, -17.612, 16.334], [-15.41, -13.764, 20.156], [-13.476, -11.814, 21.508], [-13.474, -11.852, 17.619], [-15.402, -11.838, 18.845], [-13.47, -13.767, 18.884], [-15.394, -13.816, 16.285], [-11.547, -21.477, 20.169], [-9.627, -19.558, 21.568], [-9.651, -19.527, 17.655], [-11.552, -19.518, 18.915], [-9.638, -21.449, 18.864], [-11.572, -21.291, 16.124], [-11.546, -17.611, 20.222], [-9.627, -15.663, 21.567], [-9.65, -15.696, 17.654], [-11.552, -15.705, 18.915], [-9.646, -17.612, 18.917], [-11.717, -17.616, 15.907], [-11.547, -13.746, 20.168], [-9.62, -11.822, 21.509], [-9.632, -11.842, 17.597], [-11.55, -11.853, 18.843], [-9.637, -13.774, 18.863], [-11.57, -13.931, 16.125], [-11.55, -9.899, 20.116], [-9.626, -8.002, 21.509], [-9.623, -7.965, 17.62], [-11.551, -7.978, 18.846], [-9.626, -9.908, 18.826], [-11.549, -9.957, 16.201], [-7.699, -9.918, 20.116], [-5.774, -7.994, 21.509], [-5.78, -7.974, 17.598], [-7.699, -7.964, 18.844], [-5.774, -9.909, 18.826], [-7.698, -9.857, 16.2], [-7.65, -4.415, 13.897], [-3.916, -2.201, 13.85], [0.053, 0.014, 13.896], [-7.685, -8.806, 13.86], [-3.86, -6.616, 13.851], [-7.712, -13.192, 13.851], [-3.835, -11.003, 13.859], [-1.285, -2.2, 13.137], [-5.159, -0.009, 13.101], [-5.146, -13.192, 13.108], [-8.997, -6.615, 13.108], [-5.16, -4.394, 13.101], [-8.999, -11.02, 13.102], [-5.147, -8.788, 13.102], [-6.419, -15.406, 12.3], [-10.271, -13.205, 12.3], [-6.419, -11.004, 12.3], [-2.568, -4.402, 12.3], [-6.419, -2.201, 12.3], [-2.568, -8.803, 12.3], [-6.419, -6.602, 12.3], [-7.703, -13.205, 11.324], [-3.852, -11.004, 11.324], [-7.703, -8.803, 11.324], [-3.852, -2.201, 11.324], [0.0, 0.0, 11.324], [-3.852, -6.602, 11.324], [-7.703, -4.402, 11.324], [-8.987, -11.004, 10.413], [-5.135, -8.803, 10.413], [-8.987, -6.602, 10.413], [-5.135, 0.0, 10.413], [-5.135, -13.205, 10.413], [-5.135, -4.402, 10.413], [-1.284, -2.201, 10.413], [-2.568, -8.803, 9.496], [-6.419, -6.602, 9.496], [-2.568, -4.402, 9.496], [-10.271, -13.205, 9.496], [-6.419, -11.004, 9.496], [-6.419, -2.201, 9.496], [-6.419, -15.406, 9.496], [-3.852, -6.602, 8.501], [-7.703, -4.402, 8.501], [-3.852, -2.201, 8.501], [-3.852, -11.004, 8.501], [-7.703, -8.803, 8.501], [0.0, 0.0, 8.501], [-7.703, -13.205, 8.501], [-5.135, -4.402, 7.753], [-1.284, -2.201, 7.753], [-5.135, 0.0, 7.753], [-5.135, -8.803, 7.753], [-8.987, -6.602, 7.753], [-5.135, -13.205, 7.753], [-8.987, -11.004, 7.753], [-6.419, -2.201, 7.026], [-2.568, 0.0, 7.026], [-10.271, -13.205, 7.026], [-6.419, -6.602, 7.026], [-2.568, -4.402, 7.026], [-6.419, -11.004, 7.026], [-2.568, -8.803, 7.026]]}}, {"contact_thickness": "10 planes", "contact_strains": [0.0003, -0.0099], "area_A2": 118.67, "weight": 0.5, "values": {"electron_barrier_eV": -0.706, "hole_barrier_eV": 4.127, "work_function_of_slab_underside_eV": 4.096, "vacuum_level_change_on_adding_sheet_eV": -0.003, "rigid_work_of_separation_J_per_m2": 0.779, "spacing_between_outer_planes_A": 2.35}, "largest_force_eV_per_A": 0.023, "structure_from_learned_potential": {"cell_A": [[-7.703, 0.0, 0.0], [-3.851, -15.406, 0.0], [0.0, 0.0, 29.493]], "symbols": ["Bi", "Cl", "Bi", "O", "O", "Cl", "Bi", "Cl", "Bi", "O", "O", "Cl", "Bi", "Cl", "Bi", "O", "O", "Cl", "Bi", "Cl", "Bi", "O", "O", "Cl", "Bi", "Cl", "Bi", "O", "O", "Cl", "Bi", "Cl", "Bi", "O", "O", "Cl", "Bi", "Cl", "Bi", "O", "O", "Cl", "Bi", "Cl", "Bi", "O", "O", "Cl", "Mo", "Mo", "Mo", "Mo", "Mo", "Mo", "Mo", "Mo", "Mo", "Mo", "Mo", "Mo", "Mo", "Mo", "Mo", "Mo", "Mo", "Mo", "Mo", "Mo", "Mo", "Mo", "Mo", "Mo", "Mo", "Mo", "Mo", "Mo", "Mo", "Mo", "Mo", "Mo", "Mo", "Mo", "Mo", "Mo", "Mo", "Mo", "Mo", "Mo", "Mo", "Mo", "Mo", "Mo", "Mo", "Mo", "Mo", "Mo", "Mo", "Mo", "Mo", "Mo", "Mo", "Mo", "Mo", "Mo", "Mo", "Mo", "Mo", "Mo", "Mo", "Mo", "Mo", "Mo", "Mo", "Mo", "Mo", "Mo", "Mo", "Mo"], "positions_A": [[-15.444, -12.072, 21.0], [-13.521, -10.191, 22.424], [-13.513, -10.131, 18.491], [-15.445, -10.148, 19.727], [-13.518, -12.08, 19.706], [-15.436, -12.139, 17.075], [-15.458, -8.239, 21.047], [-13.531, -6.331, 22.478], [-13.52, -6.283, 18.597], [-15.461, -6.297, 19.805], [-13.517, -8.225, 19.776], [-15.441, -8.168, 17.167], [-15.47, -4.379, 21.106], [-13.531, -2.429, 22.484], [-13.517, -2.47, 18.604], [-15.461, -2.461, 19.813], [-13.518, -4.379, 19.853], [-15.447, -4.374, 17.22], [-11.595, -12.084, 21.001], [-9.668, -10.188, 22.422], [-9.674, -10.145, 18.482], [-11.594, -10.136, 19.731], [-9.667, -12.083, 19.71], [-11.58, -12.046, 17.081], [-11.594, -8.245, 21.059], [-9.672, -6.33, 22.486], [-9.692, -6.289, 18.552], [-11.598, -6.286, 19.816], [-9.682, -8.219, 19.758], [-11.616, -8.05, 17.001], [-11.594, -4.379, 21.126], [-9.67, -2.432, 22.493], [-9.69, -2.462, 18.558], [-11.596, -2.47, 19.823], [-9.692, -4.38, 19.823], [-11.815, -4.362, 16.628], [-11.592, -0.511, 21.071], [-9.664, 1.437, 22.429], [-9.672, 1.387, 18.49], [-11.59, 1.377, 19.743], [-9.68, -0.541, 19.77], [-11.614, -0.706, 17.0], [-7.755, -0.519, 21.06], [-5.813, 1.441, 22.428], [-5.811, 1.373, 18.51], [-7.743, 1.389, 19.739], [-5.812, -0.534, 19.793], [-7.733, -0.588, 17.177], [-7.751, -4.402, 14.743], [-3.809, -2.194, 14.796], [-0.012, -0.011, 14.745], [-7.714, -8.794, 14.745], [-3.81, -6.611, 14.792], [-7.695, -13.186, 14.752], [-3.844, -11.026, 14.753], [-1.303, -2.21, 13.994], [-5.14, 0.012, 14.003], [-5.149, -13.233, 13.995], [-9.004, -6.593, 13.994], [-5.145, -4.405, 14.025], [-9.0, -10.979, 13.995], [-5.142, -8.821, 14.007], [-6.419, -15.406, 13.22], [-10.271, -13.205, 13.22], [-6.419, -11.004, 13.22], [-2.568, -4.402, 13.22], [-6.419, -2.201, 13.22], [-2.568, -8.803, 13.22], [-6.419, -6.602, 13.22], [-7.703, -13.205, 12.235], [-3.852, -11.004, 12.235], [-7.703, -8.803, 12.235], [-3.852, -2.201, 12.235], [0.0, 0.0, 12.235], [-3.852, -6.602, 12.235], [-7.703, -4.402, 12.235], [-8.987, -11.004, 11.308], [-5.135, -8.803, 11.308], [-8.987, -6.602, 11.308], [-5.135, 0.0, 11.308], [-5.135, -13.205, 11.308], [-5.135, -4.402, 11.308], [-1.284, -2.201, 11.308], [-2.568, -8.803, 10.392], [-6.419, -6.602, 10.392], [-2.568, -4.402, 10.392], [-10.271, -13.205, 10.392], [-6.419, -11.004, 10.392], [-6.419, -2.201, 10.392], [-6.419, -15.406, 10.392], [-3.852, -6.602, 9.471], [-7.703, -4.402, 9.471], [-3.852, -2.201, 9.471], [-3.852, -11.004, 9.471], [-7.703, -8.803, 9.471], [0.0, 0.0, 9.471], [-7.703, -13.205, 9.471], [-5.135, -4.402, 8.446], [-1.284, -2.201, 8.446], [-5.135, 0.0, 8.446], [-5.135, -8.803, 8.446], [-8.987, -6.602, 8.446], [-5.135, -13.205, 8.446], [-8.987, -11.004, 8.446], [-6.419, -2.201, 7.714], [-2.568, 0.0, 7.714], [-10.271, -13.205, 7.714], [-6.419, -6.602, 7.714], [-2.568, -4.402, 7.714], [-6.419, -11.004, 7.714], [-2.568, -8.803, 7.714], [0.0, 0.0, 7.0], [-7.703, -13.205, 7.0], [-3.852, -11.004, 7.0], [-7.703, -4.402, 7.0], [-3.852, -2.201, 7.0], [-7.703, -8.803, 7.0], [-3.852, -6.602, 7.0]]}, "structure_after_dft": {"cell_A": [[-7.703, 0.0, 0.0], [-3.851, -15.406, 0.0], [0.0, 0.0, 29.493]], "symbols": ["Bi", "Cl", "Bi", "O", "O", "Cl", "Bi", "Cl", "Bi", "O", "O", "Cl", "Bi", "Cl", "Bi", "O", "O", "Cl", "Bi", "Cl", "Bi", "O", "O", "Cl", "Bi", "Cl", "Bi", "O", "O", "Cl", "Bi", "Cl", "Bi", "O", "O", "Cl", "Bi", "Cl", "Bi", "O", "O", "Cl", "Bi", "Cl", "Bi", "O", "O", "Cl", "Mo", "Mo", "Mo", "Mo", "Mo", "Mo", "Mo", "Mo", "Mo", "Mo", "Mo", "Mo", "Mo", "Mo", "Mo", "Mo", "Mo", "Mo", "Mo", "Mo", "Mo", "Mo", "Mo", "Mo", "Mo", "Mo", "Mo", "Mo", "Mo", "Mo", "Mo", "Mo", "Mo", "Mo", "Mo", "Mo", "Mo", "Mo", "Mo", "Mo", "Mo", "Mo", "Mo", "Mo", "Mo", "Mo", "Mo", "Mo", "Mo", "Mo", "Mo", "Mo", "Mo", "Mo", "Mo", "Mo", "Mo", "Mo", "Mo", "Mo", "Mo", "Mo", "Mo", "Mo", "Mo", "Mo", "Mo", "Mo", "Mo", "Mo"], "positions_A": [[-15.454, -12.072, 21.021], [-13.528, -10.172, 22.412], [-13.527, -10.141, 18.521], [-15.455, -10.152, 19.746], [-13.53, -12.081, 19.73], [-15.454, -12.134, 17.083], [-15.459, -8.226, 21.054], [-13.53, -6.326, 22.457], [-13.516, -6.286, 18.586], [-15.46, -6.296, 19.812], [-13.523, -8.223, 19.782], [-15.442, -8.18, 17.171], [-15.462, -4.377, 21.099], [-13.533, -2.431, 22.462], [-13.515, -2.466, 18.59], [-15.461, -2.459, 19.818], [-13.521, -4.377, 19.842], [-15.422, -4.372, 17.224], [-11.604, -12.089, 21.021], [-9.681, -10.175, 22.412], [-9.684, -10.146, 18.506], [-11.603, -10.139, 19.745], [-9.678, -12.082, 19.731], [-11.602, -12.041, 17.09], [-11.601, -8.242, 21.066], [-9.679, -6.326, 22.465], [-9.696, -6.29, 18.561], [-11.602, -6.287, 19.811], [-9.687, -8.218, 19.766], [-11.623, -8.07, 17.014], [-11.6, -4.379, 21.118], [-9.678, -2.433, 22.469], [-9.697, -2.463, 18.566], [-11.602, -2.466, 19.818], [-9.693, -4.377, 19.819], [-11.692, -4.359, 16.918], [-11.601, -0.514, 21.074], [-9.676, 1.42, 22.416], [-9.685, 1.388, 18.51], [-11.603, 1.382, 19.751], [-9.688, -0.537, 19.773], [-11.627, -0.688, 17.008], [-7.756, -0.529, 21.061], [-5.825, 1.422, 22.415], [-5.823, 1.383, 18.527], [-7.752, 1.395, 19.751], [-5.819, -0.531, 19.791], [-7.737, -0.577, 17.179], [-7.759, -4.403, 14.722], [-3.799, -2.198, 14.761], [-0.012, 0.018, 14.723], [-7.711, -8.821, 14.724], [-3.8, -6.606, 14.757], [-7.676, -13.212, 14.732], [-3.827, -10.995, 14.732], [-1.298, -2.207, 13.979], [-5.144, 0.006, 13.984], [-5.144, -13.217, 13.981], [-9.0, -6.596, 13.979], [-5.142, -4.403, 13.997], [-8.996, -10.993, 13.981], [-5.144, -8.811, 13.983], [-6.419, -15.406, 13.213], [-10.271, -13.205, 13.213], [-6.419, -11.004, 13.213], [-2.568, -4.402, 13.213], [-6.419, -2.201, 13.213], [-2.568, -8.803, 13.213], [-6.419, -6.602, 13.213], [-7.703, -13.205, 12.2], [-3.852, -11.004, 12.2], [-7.703, -8.803, 12.2], [-3.852, -2.201, 12.2], [0.0, 0.0, 12.2], [-3.852, -6.602, 12.2], [-7.703, -4.402, 12.2], [-8.987, -11.004, 11.36], [-5.135, -8.803, 11.36], [-8.987, -6.602, 11.36], [-5.135, 0.0, 11.36], [-5.135, -13.205, 11.36], [-5.135, -4.402, 11.36], [-1.284, -2.201, 11.36], [-2.568, -8.803, 10.341], [-6.419, -6.602, 10.341], [-2.568, -4.402, 10.341], [-10.271, -13.205, 10.341], [-6.419, -11.004, 10.341], [-6.419, -2.201, 10.341], [-6.419, -15.406, 10.341], [-3.852, -6.602, 9.489], [-7.703, -4.402, 9.489], [-3.852, -2.201, 9.489], [-3.852, -11.004, 9.489], [-7.703, -8.803, 9.489], [0.0, 0.0, 9.489], [-7.703, -13.205, 9.489], [-5.135, -4.402, 8.44], [-1.284, -2.201, 8.44], [-5.135, 0.0, 8.44], [-5.135, -8.803, 8.44], [-8.987, -6.602, 8.44], [-5.135, -13.205, 8.44], [-8.987, -11.004, 8.44], [-6.419, -2.201, 7.732], [-2.568, 0.0, 7.732], [-10.271, -13.205, 7.732], [-6.419, -6.602, 7.732], [-2.568, -4.402, 7.732], [-6.419, -11.004, 7.732], [-2.568, -8.803, 7.732], [0.0, 0.0, 7.018], [-7.703, -13.205, 7.018], [-3.852, -11.004, 7.018], [-7.703, -4.402, 7.018], [-3.852, -2.201, 7.018], [-7.703, -8.803, 7.018], [-3.852, -6.602, 7.018]]}}], "notes_on_the_results": {"notes": ["in the slab's own method the sheet's conduction edge lies at −0.49 eV from the Fermi level, so with 0.1 eV of smearing electrons enter that band and hold the Fermi level there; the electron barrier uses HSE06's edge with its spin–orbit shift, which lies at −0.21 eV from that one", "a negative electron barrier means that there is none, and its size is overstated, by up to 0.21 eV, since in the slab's own method, which has no spin–orbit coupling, that band begins to fill so much later", "some of the sheet's atoms lie about a bond's length from the contact's, so mixed states may lie in its gap"]}, "run_times": ["starting structure from the learned potential PET-MAD, 2 runs (111 to 118 atoms): 93 to 103 s each on 16 vCPUs (AMD EPYC).", "r²SCAN+rVV10 relaxation in our DFT code, 2 runs (111 to 118 atoms): 733 to 931 s each on 60 vCPUs (AMD EPYC).", "r²SCAN+rVV10 single point in our DFT code, 2 runs (111 to 118 atoms): 217 to 386 s each on 60 vCPUs (AMD EPYC).", "r²SCAN+rVV10 single points on the whole and its two parts in our DFT code, 2 runs (111 to 118 atoms): 182 to 752 s each on 60 vCPUs (AMD EPYC).", "HSE06 run on the free sheet of BiOCl for its spin–orbit shifts, without the coupling, started from r²SCAN, in our DFT code (6 atoms): 737 s on 16 vCPUs (Intel Xeon).", "HSE06 run on the free sheet of BiOCl for its spin–orbit shifts, with the coupling, started from r²SCAN, in our DFT code (6 atoms): 1,462 s on 16 vCPUs (Intel Xeon)."]}